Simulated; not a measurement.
{"formula": "CaCd(OH)2Cl2", "space_group": "P3m1", "property": "band gap", "method": {"name": "HSE06, without phonons or spin–orbit coupling, but for the values that name the coupling", "program": "dft", "known_error": "In our tests on crystals other than halides to which it gave 4 to 6 eV, HSE06 missed 14 measured band gaps by 0.4 eV on average, nearly always too narrow, and 28 edges of absorption by as much, either way."}, "structure": {"cell": {"a": 3.761, "c": 9.864}, "sites": [["Ca", "1a", 0, 0, 0], ["Cd", "1b", "1/3", "2/3", 0.496], ["O", "1c", "2/3", "1/3", 0.0742], ["O", "1c", "2/3", "1/3", 0.5658], ["H", "1c", "2/3", "1/3", 0.1723], ["H", "1c", "2/3", "1/3", 0.6641], ["Cl", "1a", 0, 0, 0.3235], ["Cl", "1b", "1/3", "2/3", 0.8177]], "relaxed_in": "r²SCAN+rVV10", "starting_structure": "a calculated one from the Open Quantum Materials Database"}, "values": {"band_gap_eV": 4.92, "gap_type": "indirect", "valence_top_at": "A", "conduction_bottom_at": "Γ", "least_direct_gap_eV": 4.97, "least_direct_gap_at": "Γ", "band_gap_with_spin_orbit_eV": 4.9}, "ground_state": {"method": "r²SCAN+rVV10", "program": "dft", "energy_above_hull_meV_per_atom": 5, "band_gap_eV": 3.95, "magnetic_order": "none"}, "notes_on_the_results": {"notes": ["The gap with spin–orbit coupling is HSE06's, less the 0.02 eV that the coupling takes from the gap in r²SCAN on this structure."]}, "run_times": {"this_property": ["HSE06 single point with band energies (8 atoms, 50 k-points, bands at 5 k-points): 18 s on 16 vCPUs (Intel Xeon).", "r²SCAN single point, 2 runs (8 atoms): 6 s (72 k-points) and 10 s (400 k-points) on 4 vCPUs (Intel Xeon).", "r²SCAN single point with band energies, 2 runs (8 atoms, 72 k-points): 8 s (bands at 23 k-points) and 16 s (bands at 99 k-points) on 4 vCPUs (Intel Xeon).", "r²SCAN+SOC single point with band energies (8 atoms, 72 k-points, with a search for the band edges over many further k-points): 17 s on 16 vCPUs (Intel Xeon).", "Together these used 12 vCPU-minutes.", "Of these, the runs added for a study of the band edges with spin–orbit coupling (methods run: r²SCAN, r²SCAN+SOC) used 7.2 vCPU-minutes.", "A calculation may also rest on runs that weren't added for it."]}}